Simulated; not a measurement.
{"material": "amorphous Mg₀.₆P₀.₄O₁.₆ on monolayer WS₂", "family": "amorphous insulators on monolayer channels", "design": {"channel": "WS2", "host": "Mg", "guest": "P", "share": 0.4, "nitrogen": 0}, "what": "one periodic stack of amorphous Mg₀.₆P₀.₄O₁.₆ and monolayer WS₂, with two interfaces", "formula": "Mg30W12H8O84P20S24", "method": "A stack is periodic, with one perfect trigonal prismatic sheet of 12 formula units between the two faces of a film of the insulator. The film was melted and quenched alone by the learned potential PET-MAD, with every mass set to 25 u, and four hydrogens on each face, which extra anions balance (two H₂O in an oxide). Restraints kept it within 21 Å, the anions apart, and each hydrogen on an anion near its face. That potential, with D3's dispersion, laid the sheet on the film and set the stack's height. Then r²SCAN+rVV10 relaxed its atoms for up to about eight steps at Γ, and r²SCAN at one other k-point lined up the sheet and the film's middle by the potentials at their atoms. The insulator's edges are medians over 6 cells of the glass alone, which PET-MAD quenched and r²SCAN relaxed. They are from PBE0 with 1/ε∞ of exact exchange, in one snapshot of PET-MAD's zero-point and 300 K vibrations. The sheet is cut from the 2H crystal, as r²SCAN+rVV10 relaxes that. Its edges are the free sheet's in HSE06, each moved as spin–orbit coupling moves r²SCAN's. The code is our DFT code, but for the crystal, the spin–orbit shifts and the glass's ε∞, which are VASP's.", "check_against_measurements": {"summary": "This method failed its check, against 20 barriers for holes by photoemission on MoS₂ and WS₂ of one or more layers. A change of insulator was 1.31 eV off (root mean square), where 0.5 was allowed and predicting no change gives 1.28. The values were 1.0 eV off, and the worst, one each of TiO₂ and ZnO, 2.5 eV. Three changes of channel on silica were 0.95 eV off, against 0.57. Six conduction edges by internal photoemission were from 0.4 eV too low to 1.4 eV too high. These figures are from before hydrogen was tethered to the anions in the melt. The channel's gap, which the barrier for electrons subtracts, is unchecked, as are the density, the permittivity and the bonds.", "properties": {}}, "caveats": ["The barriers rest on the dipoles of the film's faces, which the potential and the assumed amount of hydrogen set, and the standard errors leave that out. The potential feels no long-range field, and nothing keeps a film unpolarised. So a stack's barriers are for the film's middle, between faces whose own can differ by 2 eV. An insulator that is grown on a sheet may meet it quite differently, and its screening of the sheet's gap isn't included.", "A stack has a gap if r²SCAN gives it over 0.3 eV at its one k-point. The others are averaged in, and the mean is unsound if they are the majority.", "By our own rule, a cell is partly crystallised if its cations' strongest Bragg peak is over half a perfect crystal's. Glassy ones have 0.15 to 0.4 of it, and some lie between.", "The hybrid's gaps of these glasses can miss those of real films by about 2 eV either way. Silica's is 9.9 eV against a measured 8.9 (Afanas'ev and Stesmans, 2000).", "The quick quench leaves defects in some films, such as molecules of water, or silicon with under four anions."], "this_stack": {"electron_barrier_ev": 3.78, "hole_barrier_ev": 2.533, "r2scan_gap_at_one_k_point_ev": 0.051}, "mean_of_all_stacks": {"electron_barrier_ev": 3.251, "hole_barrier_ev": 3.06, "percent_with_a_gap": 62.5}, "partly_crystallised": false, "strongest_bragg_peak_of_the_cations": 0.162, "closest_pair_across_without_hydrogen": {"atoms": "S–O", "angstrom": 3.02}, "hydrogens_on_no_anion": 0, "oxygens_with_two_or_more_hydrogens": 3, "quench_ps": 15.0, "structure_from_learned_potential": {"lattice_angstrom": [[10.97, 0.0, 0.0], [-5.485, 9.5, 0.0], [0.0, 0.0, 24.695]], "sites_fractional": [["W", 0.1653, 0.6606, 0.0687], ["S", 0.8298, 0.3266, 0.0065], ["S", 0.8313, 0.3288, 0.1329], ["W", 0.3316, 0.9943, 0.0704], ["S", 0.9973, 0.6615, 0.006], ["S", 0.9985, 0.6602, 0.1309], ["W", 0.1643, 0.161, 0.0703], ["S", 0.832, 0.829, 0.0067], ["S", 0.8314, 0.8282, 0.1335], ["W", 0.3307, 0.4943, 0.0695], ["S", 0.9974, 0.1612, 0.0073], ["S", 0.9983, 0.1627, 0.1334], ["W", 0.4978, 0.8283, 0.0698], ["S", 0.1644, 0.4933, 0.0059], ["S", 0.1646, 0.4947, 0.1324], ["W", 0.4977, 0.3278, 0.0696], ["S", 0.1653, 0.994, 0.0076], ["S", 0.1645, 0.9945, 0.1337], ["W", 0.6651, 0.6617, 0.0698], ["S", 0.3303, 0.3268, 0.0065], ["S", 0.3316, 0.329, 0.1328], ["W", 0.8309, 0.9948, 0.0704], ["S", 0.4978, 0.6615, 0.0065], ["S", 0.4976, 0.6615, 0.1325], ["W", 0.6637, 0.1612, 0.0701], ["S", 0.332, 0.8291, 0.0062], ["S", 0.3302, 0.8264, 0.1328], ["W", 0.8297, 0.4935, 0.0691], ["S", 0.4972, 0.1608, 0.0066], ["S", 0.4973, 0.1617, 0.1334], ["W", 0.9977, 0.8283, 0.0698], ["S", 0.6635, 0.4946, 0.0061], ["S", 0.6641, 0.4947, 0.1328], ["W", 0.9973, 0.3282, 0.0696], ["S", 0.6647, 0.9951, 0.0067], ["S", 0.6635, 0.9945, 0.1334], ["O", 0.2432, 0.5826, 0.8212], ["Mg", 0.17, 0.9056, 0.472], ["O", 0.4122, 0.6551, 0.5251], ["O", 0.9317, 0.4043, 0.4686], ["O", 0.3338, 0.5441, 0.2365], ["Mg", 0.774, 0.9882, 0.4529], ["Mg", 0.8059, 0.7892, 0.6604], ["O", 0.3255, 0.6428, 0.7216], ["O", 0.6933, 0.386, 0.2957], ["O", 0.0376, 0.7379, 0.5174], ["O", 0.8728, 0.9486, 0.3916], ["P", 0.085, 0.7743, 0.8226], ["O", 0.7513, 0.6892, 0.4839], ["O", 0.0502, 0.1858, 0.5588], ["O", 0.1554, 0.2631, 0.8733], ["Mg", 0.0113, 0.1731, 0.6334], ["O", 0.3469, 0.1053, 0.4702], ["O", 0.4719, 0.436, 0.6902], ["P", 0.7313, 0.9878, 0.5859], ["O", 0.2224, 0.8329, 0.3077], ["O", 0.5875, 0.4106, 0.6077], ["O", 0.5443, 0.1531, 0.8334], ["O", 0.7801, 0.2933, 0.3821], ["Mg", 0.638, 0.2467, 0.6076], ["O", 0.2578, 0.2775, 0.2549], ["O", 0.7375, 0.4507, 0.4406], ["O", 0.2166, 0.2569, 0.4821], ["O", 0.4651, 0.9849, 0.349], ["Mg", 0.5836, 0.463, 0.3474], ["O", 0.734, 0.6526, 0.3565], ["O", 0.9807, 0.4169, 0.8934], ["Mg", 0.8756, 0.8396, 0.5289], ["P", 0.8692, 0.1699, 0.7614], ["Mg", 0.4906, 0.7219, 0.6629], ["P", 0.0706, 0.1502, 0.5003], ["O", 0.9076, 0.7633, 0.5955], ["O", 0.0171, 0.8563, 0.8439], ["Mg", 0.3276, 0.0731, 0.8096], ["P", 0.5996, 0.5122, 0.6541], ["O", 0.2706, 0.1138, 0.8798], ["O", 0.4567, 0.2714, 0.3717], ["O", 0.9962, 0.3531, 0.6178], ["O", 0.2376, 0.8688, 0.8065], ["P", 0.1558, 0.1389, 0.8996], ["P", 0.2961, 0.5403, 0.5615], ["O", 0.1553, 0.4949, 0.5326], ["P", 0.5836, 0.3054, 0.819], ["O", 0.7126, 0.3877, 0.7853], ["O", 0.5037, 0.4397, 0.4948], ["O", 0.1527, 0.1445, 0.6672], ["Mg", 0.3982, 0.8207, 0.5749], ["O", 0.4718, 0.5982, 0.7867], ["O", 0.4434, 0.5183, 0.4011], ["Mg", 0.848, 0.5199, 0.7355], ["O", 0.2626, 0.4274, 0.3281], ["O", 0.7541, 0.1369, 0.5767], ["Mg", 0.1872, 0.6561, 0.6687], ["O", 0.209, 0.9516, 0.6778], ["Mg", 0.6945, 0.4959, 0.5139], ["O", 0.5497, 0.2211, 0.5343], ["O", 0.3094, 0.6324, 0.6129], ["O", 0.4533, 0.1171, 0.6402], ["Mg", 0.7991, 0.7457, 0.2852], ["O", 0.7257, 0.7524, 0.8085], ["O", 0.6378, 0.7876, 0.7203], ["O", 0.606, 0.645, 0.6289], ["O", 0.7764, 0.3237, 0.6678], ["P", 0.314, 0.5595, 0.7728], ["O", 0.9226, 0.2959, 0.7981], ["Mg", 0.1326, 0.5867, 0.4656], ["O", 0.3979, 0.6887, 0.3482], ["O", 0.6097, 0.3824, 0.8764], ["P", 0.971, 0.6716, 0.5734], ["P", 0.3752, 0.9472, 0.2947], ["P", 0.3743, 0.9957, 0.6779], ["O", 0.8527, 0.5202, 0.5626], ["P", 0.8521, 0.4192, 0.4204], ["O", 0.3855, 0.9553, 0.5325], ["Mg", 0.4365, 0.8534, 0.4115], ["Mg", 0.5477, 0.0093, 0.7867], ["Mg", 0.5492, 0.6379, 0.4728], ["O", 0.5827, 0.888, 0.6072], ["O", 0.5558, 0.8479, 0.8079], ["O", 0.1985, 0.0919, 0.7572], ["Mg", 0.6672, 0.7919, 0.3626], ["O", 0.5547, 0.0725, 0.4548], ["Mg", 0.562, 0.1734, 0.3847], ["O", 0.3799, 0.0825, 0.2763], ["Mg", 0.4717, 0.7381, 0.2681], ["O", 0.03, 0.8456, 0.4033], ["O", 0.3597, 0.8575, 0.6577], ["P", 0.0073, 0.9563, 0.3678], ["O", 0.9446, 0.2383, 0.702], ["O", 0.0816, 0.6821, 0.6123], ["Mg", 0.9142, 0.8975, 0.7911], ["O", 0.8339, 0.9835, 0.6285], ["O", 0.9944, 0.6737, 0.7781], ["O", 0.9608, 0.5607, 0.3926], ["O", 0.0097, 0.4965, 0.7014], ["O", 0.98, 0.904, 0.3098], ["O", 0.1433, 0.0965, 0.3719], ["O", 0.2398, 0.7832, 0.4361], ["O", 0.4241, 0.0311, 0.7358], ["P", 0.329, 0.5416, 0.3746], ["P", 0.34, 0.4313, 0.2701], ["Mg", 0.9613, 0.3102, 0.5344], ["O", 0.662, 0.8022, 0.2842], ["O", 0.3128, 0.4209, 0.5822], ["Mg", 0.1003, 0.3808, 0.8356], ["P", 0.9276, 0.3591, 0.67], ["Mg", 0.415, 0.3329, 0.5566], ["O", 0.4491, 0.29, 0.7938], ["O", 0.4923, 0.4772, 0.2828], ["O", 0.742, 0.576, 0.6853], ["O", 0.9242, 0.0743, 0.7775], ["Mg", 0.8399, 0.6669, 0.4196], ["O", 0.0967, 0.6854, 0.8728], ["P", 0.4634, 0.0894, 0.4987], ["Mg", 0.297, 0.1762, 0.3169], ["Mg", 0.332, 0.3042, 0.7381], ["O", 0.934, 0.6983, 0.2475], ["Mg", 0.1249, 0.7428, 0.3715], ["O", 0.9526, 0.1623, 0.4709], ["O", 0.2341, 0.3996, 0.7641], ["O", 0.2136, 0.5156, 0.4129], ["O", 0.7564, 0.9313, 0.5324], ["O", 0.5958, 0.8268, 0.43], ["O", 0.9773, 0.9042, 0.7109], ["P", 0.6057, 0.7572, 0.7811], ["O", 0.4369, 0.8916, 0.2528], ["P", 0.129, 0.0234, 0.7036], ["Mg", 0.3816, 0.3061, 0.4387], ["O", 0.717, 0.1008, 0.7476], ["O", 0.0478, 0.9986, 0.4987], ["H", 0.0265, 0.7716, 0.2597], ["H", 0.6228, 0.3033, 0.2767], ["H", 0.9454, 0.6686, 0.2119], ["H", 0.7503, 0.3578, 0.317], ["H", 0.8902, 0.3615, 0.8759], ["H", 0.001, 0.5149, 0.8902], ["H", 0.6461, 0.482, 0.8711], ["H", 0.1757, 0.6719, 0.8624]]}, "structure_after_r2scan": {"lattice_angstrom": [[10.97, 0.0, 0.0], [-5.485, 9.5, 0.0], [0.0, 0.0, 24.695]], "sites_fractional": [["W", 0.1493, 0.6225, 0.0693], ["S", 0.8141, 0.289, 0.0068], ["S", 0.8155, 0.2907, 0.1334], ["W", 0.3157, 0.9571, 0.0705], ["S", 0.982, 0.6237, 0.0066], ["S", 0.9828, 0.6229, 0.1323], ["W", 0.1486, 0.1233, 0.0709], ["S", 0.816, 0.7913, 0.0067], ["S", 0.8157, 0.7906, 0.1337], ["W", 0.316, 0.457, 0.07], ["S", 0.9829, 0.1231, 0.0072], ["S", 0.9821, 0.1245, 0.1342], ["W", 0.4822, 0.791, 0.07], ["S", 0.1492, 0.456, 0.0062], ["S", 0.1488, 0.4565, 0.133], ["W", 0.4817, 0.2905, 0.07], ["S", 0.1491, 0.9581, 0.0076], ["S", 0.1488, 0.9566, 0.1345], ["W", 0.6493, 0.624, 0.0699], ["S", 0.3142, 0.289, 0.0069], ["S", 0.3163, 0.2912, 0.1338], ["W", 0.8161, 0.9578, 0.0704], ["S", 0.4826, 0.6242, 0.0065], ["S", 0.483, 0.6241, 0.1329], ["W", 0.6477, 0.1231, 0.0704], ["S", 0.3159, 0.7911, 0.0064], ["S", 0.3146, 0.7892, 0.1332], ["W", 0.8152, 0.4565, 0.0697], ["S", 0.482, 0.1237, 0.0068], ["S", 0.4817, 0.1239, 0.1339], ["W", 0.9825, 0.7913, 0.0701], ["S", 0.6485, 0.4572, 0.0067], ["S", 0.6489, 0.4572, 0.1334], ["W", 0.9819, 0.2904, 0.0698], ["S", 0.6491, 0.9576, 0.0068], ["S", 0.6487, 0.9569, 0.1338], ["O", 0.2271, 0.5773, 0.8241], ["Mg", 0.1679, 0.9231, 0.4701], ["O", 0.4206, 0.6688, 0.5263], ["O", 0.943, 0.4254, 0.4652], ["O", 0.3157, 0.5465, 0.2372], ["Mg", 0.7734, 0.9973, 0.4505], ["Mg", 0.8272, 0.8044, 0.6543], ["O", 0.3234, 0.6445, 0.7257], ["O", 0.685, 0.3912, 0.2919], ["O", 0.0597, 0.7398, 0.5161], ["O", 0.869, 0.9572, 0.3874], ["P", 0.0833, 0.7967, 0.8281], ["O", 0.7557, 0.699, 0.4811], ["O", 0.0581, 0.2053, 0.5548], ["O", 0.1164, 0.2174, 0.8742], ["Mg", 0.0249, 0.1909, 0.6308], ["O", 0.3468, 0.1202, 0.4793], ["O", 0.4822, 0.4669, 0.6924], ["P", 0.7394, 0.0009, 0.5864], ["O", 0.2294, 0.8447, 0.3056], ["O", 0.595, 0.4227, 0.6125], ["O", 0.5592, 0.1694, 0.8335], ["O", 0.7877, 0.3055, 0.3793], ["Mg", 0.6515, 0.2587, 0.6099], ["O", 0.2462, 0.2834, 0.2588], ["O", 0.7418, 0.4616, 0.4362], ["O", 0.2067, 0.2689, 0.4719], ["O", 0.472, 0.0, 0.3475], ["Mg", 0.5779, 0.4703, 0.3451], ["O", 0.7295, 0.662, 0.3515], ["O", 0.9757, 0.4096, 0.8934], ["Mg", 0.8713, 0.8519, 0.5274], ["P", 0.8697, 0.163, 0.7587], ["Mg", 0.4973, 0.7294, 0.667], ["P", 0.0677, 0.164, 0.4959], ["O", 0.9189, 0.7735, 0.5889], ["O", 0.027, 0.8909, 0.852], ["Mg", 0.342, 0.0851, 0.8055], ["P", 0.6109, 0.532, 0.656], ["O", 0.2883, 0.1267, 0.8782], ["O", 0.4551, 0.2789, 0.3716], ["O", 0.011, 0.3731, 0.6207], ["O", 0.2353, 0.8802, 0.8118], ["P", 0.1481, 0.1066, 0.8943], ["P", 0.3038, 0.5513, 0.5618], ["O", 0.1638, 0.5112, 0.5331], ["P", 0.5961, 0.3201, 0.8175], ["O", 0.7305, 0.4043, 0.7869], ["O", 0.5083, 0.4499, 0.4953], ["O", 0.167, 0.1611, 0.6651], ["Mg", 0.4126, 0.8327, 0.5776], ["O", 0.4658, 0.6076, 0.7959], ["O", 0.4449, 0.5277, 0.4015], ["Mg", 0.8597, 0.5413, 0.737], ["O", 0.2568, 0.4416, 0.3308], ["O", 0.7655, 0.1518, 0.5788], ["Mg", 0.1931, 0.6606, 0.6691], ["O", 0.2228, 0.9665, 0.6761], ["Mg", 0.7028, 0.504, 0.5103], ["O", 0.5621, 0.2396, 0.5361], ["O", 0.3191, 0.6394, 0.6147], ["O", 0.4716, 0.125, 0.6438], ["Mg", 0.8122, 0.7557, 0.2823], ["O", 0.7224, 0.7522, 0.8141], ["O", 0.6307, 0.7908, 0.7273], ["O", 0.6221, 0.6653, 0.6287], ["O", 0.7883, 0.3392, 0.6696], ["P", 0.3095, 0.5626, 0.7775], ["O", 0.917, 0.2788, 0.8004], ["Mg", 0.1417, 0.6172, 0.4699], ["O", 0.4191, 0.7024, 0.3441], ["O", 0.6105, 0.3993, 0.8736], ["P", 0.9809, 0.6774, 0.571], ["P", 0.3831, 0.9608, 0.2934], ["P", 0.3844, 0.0017, 0.6797], ["O", 0.8596, 0.5272, 0.5593], ["P", 0.8606, 0.4337, 0.4165], ["O", 0.4104, 0.9718, 0.5348], ["Mg", 0.444, 0.8796, 0.4148], ["Mg", 0.5637, 0.0225, 0.7883], ["Mg", 0.5521, 0.6503, 0.473], ["O", 0.5953, 0.903, 0.6116], ["O", 0.5633, 0.8607, 0.8162], ["O", 0.2075, 0.1031, 0.7555], ["Mg", 0.6567, 0.7972, 0.3592], ["O", 0.5544, 0.0928, 0.4532], ["Mg", 0.5716, 0.1917, 0.3832], ["O", 0.3854, 0.0948, 0.2743], ["Mg", 0.4652, 0.7396, 0.264], ["O", 0.0258, 0.853, 0.3994], ["O", 0.3659, 0.8618, 0.6594], ["P", 0.0053, 0.966, 0.3649], ["O", 0.9543, 0.2477, 0.7026], ["O", 0.0803, 0.6835, 0.6143], ["Mg", 0.9099, 0.8822, 0.7862], ["O", 0.8509, 0.9958, 0.6243], ["O", 0.9807, 0.716, 0.7816], ["O", 0.9627, 0.5745, 0.3869], ["O", 0.0183, 0.5077, 0.707], ["O", 0.9835, 0.9204, 0.3059], ["O", 0.142, 0.1044, 0.3713], ["O", 0.2472, 0.8111, 0.4347], ["O", 0.426, 0.0286, 0.7389], ["P", 0.3374, 0.561, 0.3748], ["P", 0.3262, 0.4379, 0.2722], ["Mg", 0.967, 0.3313, 0.5342], ["O", 0.6613, 0.799, 0.2771], ["O", 0.3198, 0.429, 0.5795], ["Mg", 0.0964, 0.3663, 0.8366], ["P", 0.9385, 0.3724, 0.6731], ["Mg", 0.4319, 0.3456, 0.5598], ["O", 0.464, 0.2992, 0.788], ["O", 0.4814, 0.4884, 0.2824], ["O", 0.7544, 0.5952, 0.6864], ["O", 0.9196, 0.0617, 0.7716], ["Mg", 0.8383, 0.6759, 0.4148], ["O", 0.0785, 0.688, 0.8725], ["P", 0.4712, 0.1059, 0.5016], ["Mg", 0.2948, 0.1805, 0.3169], ["Mg", 0.3409, 0.3179, 0.7359], ["O", 0.9553, 0.705, 0.2521], ["Mg", 0.131, 0.7564, 0.3706], ["O", 0.9443, 0.1721, 0.4695], ["O", 0.2384, 0.4019, 0.7692], ["O", 0.2315, 0.5583, 0.4132], ["O", 0.7513, 0.9409, 0.5311], ["O", 0.5952, 0.8372, 0.4287], ["O", 0.9895, 0.9163, 0.7056], ["P", 0.6038, 0.7634, 0.7881], ["O", 0.446, 0.9043, 0.2519], ["P", 0.1407, 0.0374, 0.7011], ["Mg", 0.3833, 0.3169, 0.4393], ["O", 0.7195, 0.1, 0.7416], ["O", 0.0434, 0.0106, 0.4954], ["H", 0.052, 0.7715, 0.2638], ["H", 0.6133, 0.3062, 0.2742], ["H", 0.9553, 0.6256, 0.2355], ["H", 0.7485, 0.367, 0.3109], ["H", 0.8871, 0.3495, 0.875], ["H", 0.9882, 0.5043, 0.8904], ["H", 0.645, 0.4984, 0.867], ["H", 0.1511, 0.6654, 0.8605]]}, "definitions": "The barrier for holes is the channel's valence edge less the insulator's, and that for electrons is the insulator's conduction edge less the channel's. By our own rule, the glass's valence edge passes over one filled level for every 20 anions, which in oxides usually puts it 0.2 to 0.7 eV under the highest, and with nitrogen can put it further. Its conduction edge passes over up to as many empty levels that are spread over fewer than ten atoms.", "run_times": ["r²SCAN and HSE06 on the channel in our DFT code, 2 runs (3 to 12 atoms): 22 to 28 s each on 16 vCPUs (AMD EPYC, Intel Xeon).", "melt, quench and vibrations of the glass with PET-MAD, 6 runs (117 atoms): 2,552 to 2,746 s each on 4 vCPUs (AMD EPYC).", "r²SCAN relaxation of the glass in our DFT code, 6 runs (117 atoms): 123 to 1,277 s each on 16 vCPUs (AMD EPYC, Intel Xeon).", "levels of the glass in our DFT code, once with HSE06 and twice with dielectric-dependent PBE0, 6 runs (117 atoms): 252 to 378 s each on 16 vCPUs (AMD EPYC, Intel Xeon).", "melt and quench of the film with PET-MAD, 16 runs (142 atoms): 2,325 to 3,486 s each on 4 vCPUs (AMD EPYC).", "relaxation of the sheet on the film with PET-MAD and D3, 16 runs (178 atoms): 477 to 823 s each on 4 vCPUs (AMD EPYC, Intel Xeon).", "r²SCAN+rVV10 relaxation of the stack in our DFT code, 16 runs (178 atoms): 69 to 253 s each on 16 vCPUs (AMD EPYC, Intel Xeon)."]}